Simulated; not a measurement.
{"step": "P2* → 2 P*", "face": "TaSi₂(10-12)", "about": "Part of a survey of atoms and small clusters of C, B, Si and P, some with N or O, which a precursor or co-reactant might leave in the thermal atomic layer deposition of TaSi2 on itself. The slab was cut from the crystal at rev-vdW-DF2's lattice (a = 4.800, c = 6.586 Å), and is 7.6 Å thick, with its lowest 52% of atoms held and Si outermost. In rev-vdW-DF2 it had the lowest surface energy of 24 endings of 6 low-index faces that aren't polar, each in its smallest cell, at chemical potentials midway between those of the film's equilibria with its two neighbouring solids. In rev-vdW-DF2's tests of this slab with Cl, CO and an adatom, a finer k-mesh than the energies' moved an energy of adsorption by up to 0.009 eV (0.6%), a wider cell (where the site was the same) by 0.01 eV (0.7%), and more held layers by 0.06 eV (3.8%), where the percentages are of those energies' mean size.", "method": "Plane-wave PAW DFT in our DFT code. rev-vdW-DF2 made the structures and vibrations, from starts that learned potentials proposed, and r²SCAN+rVV10, optB88-vdW and RPBE are single points on those structures. optB88-vdW is close kin to rev-vdW-DF2, so their agreement shows little, and RPBE has no dispersion, so it binds large fragments too weakly. A star marks what is adsorbed. Each fragment is alone in its cell on a clean face, where a film that grows is crowded and rough. Energies are electronic, with no zero-point energy unless they say so. The slab is Ta27Si60, with its lowest 45 atoms held, in a cell of 1.53 nm² by 22.5 Å, with a dipole correction. Its k-mesh is 2×2 shifted for structures and 3×3 shifted for energies, which are extrapolated from a Gaussian smearing of 0.2 eV. Each energy had a search for lower electronic states. rev-vdW-DF2's also tested for a magnet, and the other methods have spin only where it found one. Wavenumbers are with the slab held still, so by the reduced mass the stretch of a bond to one of its atoms is too low, by up to about half where that atom is much the lighter. Reactants and products are each at their lowest found, and apart, from runs that aren't among those timed here. Atoms count as bonded within 1.22 times the sum of their covalent radii plus 0.1 Å, and hollows of different stacking aren't told apart.", "search": "The learned potential PET-MAD began 18 scans and 40 guesses with the bonds half made, and refined the lowest, which it also tried at 24 other places. Another learned potential climbed from 32 copies of the lowest tops. DFT tried 3 of the lowest paths, and a lower one may exist. Moves between sites and conformers are taken to be faster than the step. One calculator jumped between all these structures, which is the likely cause of any warning on its trajectory's energy.", "known_errors": ["Against 15 barriers of small molecules on Ru, Rh, Ir and NiAl, derived from measurements (three are those of functionals that match molecular beams, one of them RPBE), the mean absolute error was 0.41 eV (46% of the mean size) in rev-vdW-DF2, 0.50 (55%) in r²SCAN+rVV10, 0.35 (39%) in optB88-vdW and 0.16 (18%) in RPBE. On average rev-vdW-DF2 put the 7 from the gas 0.56 eV (77%) too low, the 5 splittings on the surface 0.29 eV (31%) too low and the 3 recombinations 0.28 eV (22%) too high. In rev-vdW-DF2, 29 differences between them of over 0.2 eV (0.87 on average) were 58% off, and 86% had the right sign. So rev-vdW-DF2 missed our pass mark (0.2 eV and 25%, with differences under 50% off and 85% right in sign). RPBE met it. Trends between faces are barely tested. No measured case had a halogen, a precursor or a large ligand, or was on Mo or a silicide.", "No measured case had B, Si, P, a bare cluster or a C–C scission, and the error in an energy of formation grows with each atom.", "A random 162 steps were searched again on PET-MAD alone, about three times as hard and from another seed. In rev-vdW-DF2 its top was over 0.1 eV lower (about 14% of a typical barrier) in 24, and that much higher in 11. Only 10 of the lower ones were converged saddles that lead to the products, and those were at most 0.5 eV lower.", "As a test of the program alone, VASP made r²SCAN+rVV10 single points on the same structures for 1099 steps of smaller fragments without spin. Its barriers differed from our DFT code's by a mean 0.004 eV (0.6% of their mean size), and by at most 0.03."], "outcome": "The top is a saddle that was converged on DFT's forces, with a negative curvature along its mode. DFT relaxations from its two sides gave the structures before and after it. Those could stop at 0.05 eV/Å, so either may be a shelf and no true minimum.", "top_above_the_reactants_eV": {"rev-vdW-DF2": 0.61, "r²SCAN+rVV10": 0.73, "optB88-vdW": 0.59, "RPBE": 0.55, "range": "0.18 eV, 29% of their mean size (0.14 eV without RPBE)"}, "reaction_energy_eV": {"rev-vdW-DF2": -0.11, "r²SCAN+rVV10": -0.11, "optB88-vdW": -0.11, "RPBE": -0.25, "range": "0.14 eV, 97% of their mean size (0.00 eV without RPBE)", "signs": "agree"}, "rates": {"about": "By transition-state theory, at kT/h over the highest in free energy of the top and the two sides, with no tunnelling, diffusion or count of equivalent paths. Where two fragments meet, a constant is per site, and is to be multiplied by both coverages. The adsorbate's atoms vibrate harmonically on a rigid slab, with imaginary modes and those under 50 cm⁻¹ raised to that, which understates the entropy of what is loosely bound.", "°C": [200, 300, 400], "forward": {"rev-vdW-DF2_zero_point_change_to_the_top_eV": -0.02, "rev-vdW-DF2_prefactor_over_the_top_at_300_°C_per_s": "7.2e+12", "log10_rate_constant_per_s": {"rev-vdW-DF2": [6.6, 7.7, 8.5], "r²SCAN+rVV10": [5.3, 6.6, 7.6], "optB88-vdW": [6.8, 7.9, 8.6], "RPBE": [7.2, 8.2, 8.9], "range": [1.9, 1.6, 1.3], "range_without_RPBE": [1.5, 1.3, 1.0]}}, "backward": {"rev-vdW-DF2_zero_point_change_to_the_top_eV": -0.02, "rev-vdW-DF2_prefactor_over_the_top_at_300_°C_per_s": "6.3e+12", "log10_rate_constant_per_s": {"rev-vdW-DF2": [5.3, 6.7, 7.6], "r²SCAN+rVV10": [4.1, 5.6, 6.7], "optB88-vdW": [5.5, 6.8, 7.7], "RPBE": [4.4, 5.9, 6.9], "range": [1.4, 1.2, 1.0], "range_without_RPBE": [1.4, 1.2, 1.0]}}}, "in_rev-vdW-DF2": {"apart": {"P2*": "P to 2 Si and 1 Ta; P to 1 Si and 2 Ta", "P*": "P to 3 Si and 1 Ta"}, "along_the_path": {"before": {"eV_against_the_top_on_the_structures_mesh": -0.01, "parting_P1–P2_Å": 2.46, "bonded": "P to 2 Si and 1 Ta; P to 1 Si and 1 Ta"}, "top": {"eV_against_the_top_on_the_structures_mesh": 0.0, "parting_P1–P2_Å": 2.71, "bonded": "P to 2 Si and 1 Ta; P to 1 Si and 1 Ta"}, "after": {"eV_against_the_top_on_the_structures_mesh": -0.17, "parting_P1–P2_Å": 3.54, "bonded": "P to 2 Si and 1 Ta (×2)"}}, "at_the_top": {"bonds_to_the_slab_Å": {"P1–Si(s)": [2.22, 2.42], "P1–Ta(s)": [2.58], "P2–Si(s)": [2.21], "P2–Ta(s)": [2.52]}, "own_bonds_Å": {"P1–P2": 2.71}, "bader_charge_e": -1.67, "bader_charges_e": {"P1": -0.88, "P2": -0.79}, "work_function_eV": {"clean": 4.94, "with_it": 5.07}, "d_band_centre_of_the_bonded_atoms_when_clean_eV": 0.59, "largest_move_of_a_slab_atom_Å": 0.46, "wavenumbers_cm-1": "74i 147 228 247 325 339", "structure_Å": "P1 0.00 0.00 0.71; P2 2.48 -1.03 1.09; Ta(s) -0.51 -1.03 -1.59; Si(s) 0.46 1.71 -0.64; Si(s) -2.32 0.19 0.09; Ta(s) 2.50 -2.21 -1.14; Si(s) 3.39 0.42 -0.32"}}, "doubts": ["Some of these results are doubtful; see the notes after them."], "notes_on_the_results": {"doubts": ["P2* moves an atom of the slab by 1.08 Å, so it doesn't simply lie on the face as that was cut."]}, "run_times": ["a search for a fragment's poses with the learned potential PET-MAD (89 atoms): 151 s on 16 vCPUs (AMD EPYC).", "a search for a step's saddles with the learned potential PET-MAD (89 atoms): 481 s on 16 vCPUs (AMD EPYC).", "rev-vdW-DF2 search for a saddle and its ends in our DFT code, with the learned potential PET-MAD choosing the steps, 2 runs (89 atoms): 353 to 925 s each on 16 vCPUs (AMD EPYC, Intel Xeon).", "rev-vdW-DF2 relaxation of a slab in our DFT code (87 atoms): 36 s on 16 vCPUs (AMD EPYC).", "rev-vdW-DF2 single point on a slab in our DFT code, with a search for lower electronic states, 3 runs (87 to 89 atoms): 24 to 285 s each on 16 vCPUs (AMD EPYC).", "r²SCAN+rVV10 single point on a slab in our DFT code, with a search for lower electronic states, 2 runs (87 to 89 atoms): 109 to 511 s each on 16 vCPUs (AMD EPYC, Intel Xeon).", "optB88-vdW single point on a slab in our DFT code, with a search for lower electronic states, 2 runs (87 to 89 atoms): 45 to 58 s each on 16 vCPUs (AMD EPYC).", "RPBE single point on a slab in our DFT code, with a search for lower electronic states, 2 runs (87 to 89 atoms): 39 to 98 s each on 16 vCPUs (AMD EPYC, Intel Xeon).", "searches for saddles and their ends with a learned potential, and not DFT (89 atoms): 25 s on one shared H100.", "rev-vdW-DF2 force constants of an adsorbate by finite differences in our DFT code (89 atoms): 160 s on 16 vCPUs (AMD EPYC)."]}